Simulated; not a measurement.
{"formula": "Pb3O2(OH)Cl", "space_group": "Pmc2_1", "property": "electric field gradients and quadrupole couplings", "method": {"name": "r²SCAN+rVV10", "program": "dft", "known_error": "In our tests on 74 crystals, 83 quadrupole couplings of various elements lay typically 10% from the measured ones, and within 25% four times in five, though small ones can be far off."}, "notes": ["The gradients are for atoms at rest. Vzz is the tensor's principal value of largest size. A coupling is the size of eQVzz/h, for the isotope's tabulated quadrupole moment Q (Stone, IAEA, INDC(NDS)-0833, 2021). A site's number counts its element's sites in the structure's order.", "Spin–orbit coupling is left out, which can move the gradients at and beside Pb. In our tests it moved some heavy elements' by next to nothing, and Bi's in Bi₂Se₃ by over half.", "Our tests had no ²H. Where water or a CH₃, NH₃ or NH₄ group turns, a measured coupling is an average, and can be far smaller.", "The remaining notes are on the crystal's structure and ground state.", "The gap in r²SCAN+rVV10 is typically 20 to 30% too narrow, by our tests.", "With spin–orbit coupling a gap in r²SCAN+rVV10 is usually too narrow, so it needn't be nearer the real one than the gap without."], "caution": "Some of these results are doubtful; see the notes after them.", "values": {"sites": {"Pb1": {"Vzz_1e21_V_per_m2": -18.3, "asymmetry": 0.03}, "Pb2": {"Vzz_1e21_V_per_m2": -45.9, "asymmetry": 0.39}, "Pb3": {"Vzz_1e21_V_per_m2": -41.0, "asymmetry": 0.37}, "Pb4": {"Vzz_1e21_V_per_m2": -55.6, "asymmetry": 0.7}, "Pb5": {"Vzz_1e21_V_per_m2": -37.4, "asymmetry": 0.35}, "Pb6": {"Vzz_1e21_V_per_m2": -16.9, "asymmetry": 0.06}, "O1": {"Vzz_1e21_V_per_m2": 9.41, "asymmetry": 0.98, "isotope": "17O", "quadrupole_coupling_size_MHz": 5.82, "highest_NQR_line_MHz": 1.54}, "O2": {"Vzz_1e21_V_per_m2": 9.94, "asymmetry": 0.91, "isotope": "17O", "quadrupole_coupling_size_MHz": 6.15, "highest_NQR_line_MHz": 1.65}, "O3": {"Vzz_1e21_V_per_m2": 2.65, "asymmetry": 0.23, "isotope": "17O", "quadrupole_coupling_size_MHz": 1.64, "highest_NQR_line_MHz": 0.487}, "O4": {"Vzz_1e21_V_per_m2": 2.27, "asymmetry": 0.56, "isotope": "17O", "quadrupole_coupling_size_MHz": 1.4, "highest_NQR_line_MHz": 0.399}, "H1": {"Vzz_1e21_V_per_m2": 3.84, "asymmetry": 0.07, "isotope": "2H", "quadrupole_coupling_size_MHz": 0.266, "highest_NQR_line_MHz": 0.204}, "H2": {"Vzz_1e21_V_per_m2": 3.99, "asymmetry": 0.06, "isotope": "2H", "quadrupole_coupling_size_MHz": 0.276, "highest_NQR_line_MHz": 0.211}, "Cl1": {"Vzz_1e21_V_per_m2": 0.86, "asymmetry": 0.28, "Vzz_axis": "at 85° to the line to its nearest atom, an H", "isotope": "35Cl", "quadrupole_coupling_size_MHz": 1.69, "highest_NQR_line_MHz": 0.857}, "Cl2": {"Vzz_1e21_V_per_m2": 1.19, "asymmetry": 0.19, "Vzz_axis": "at 70° to the line to its nearest atom, an H", "isotope": "35Cl", "quadrupole_coupling_size_MHz": 2.35, "highest_NQR_line_MHz": 1.18}}}, "structure": {"cell": {"a": 5.791, "b": 6.87, "c": 15.079}, "sites": [["Pb", "2a", 0, 0.0354, 0], ["Pb", "2a", 0, 0.1255, 0.273], ["Pb", "2a", 0, 0.4296, 0.61], ["Pb", "2b", 0.5, 0.0854, 0.6407], ["Pb", "2b", 0.5, 0.2105, 0.8737], ["Pb", "2b", 0.5, 0.2949, 0.4278], ["O", "2a", 0, 0.2002, 0.7248], ["O", "2b", 0.5, 0.1646, 0.0289], ["O", "4c", 0.248, 0.0415, 0.3783], ["O", "4c", 0.2506, 0.2157, 0.5489], ["H", "2a", 0, 0.2797, 0.7785], ["H", "2b", 0.5, 0.2831, 0.0643], ["Cl", "2a", 0, 0.4716, 0.8959], ["Cl", "2b", 0.5, 0.4545, 0.1988]], "relaxed_in": "r²SCAN+rVV10", "starting_structure": "a measured one from the Crystallography Open Database"}, "ground_state": {"method": "r²SCAN+rVV10", "program": "dft", "energy_above_hull_meV_per_atom": 0, "magnetic_order": "none"}, "notes_on_the_results": {"notes": ["By Löwdin's projections, Cl1's p orbital along the axis of Vzz holds 1.84 electrons, and the two across it 1.85 each on average; Cl2's p orbital along the axis of Vzz holds 1.85 electrons, and the two across it 1.86 each on average. These counts move charge from anions to cations, so they compare only between sites with like neighbours, and to about 0.03 electron. In our tests an imbalance of under 0.2 electron followed the gradient poorly.", "We haven't compared a gradient at Pb1, Pb2, Pb3, Pb4, Pb5 and Pb6 with measurement, so the known error doesn't cover it.", "Where the asymmetry is near 1, Vzz's sign and axis say little.", "The remaining notes are on the crystal's structure and ground state.", "The ground state's band edges weren't searched for again with spin–orbit coupling, so its gap with that may be too wide."]}, "run_times": {"this_property": ["r²SCAN+rVV10 single point with electric field gradients (32 atoms, 72 k-points): 34 s on 16 vCPUs (AMD EPYC).", "r²SCAN+rVV10 single point (32 atoms, 72 k-points): 46 s on 16 vCPUs (AMD EPYC).", "Together these used 21 vCPU-minutes."]}}